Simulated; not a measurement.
{"formula": "Ba3Cu", "space_group": "P4/mmm", "property": "relaxed structure and formation energy", "method": {"name": "r²SCAN", "program": "dft", "known_error": "On alloys and other crystals with few anions or none in our tests, it missed measured formation enthalpies by 0.05 eV per atom and volumes by 1.5% on average. Its competing phases and elements may have used any of our builds. Put on one zero, their energies agreed within 0.13 meV per atom in nine of ten, but about one magnetic run in fifty ended in another state."}, "notes": ["A learned potential took the relaxation's first steps, and DFT finished it. No distortion of lower symmetry was looked for, except any that an order of spins or orbitals brings, so the crystal may be unstable against one.", "The hull is built from a list of measured and predicted phases of these elements, in the same method. Most of those were relaxed by a learned potential and then loosely by DFT, which in a few left the potential's cell as it was.", "In our tests the cohesive energies of 22 transition metals missed by 0.4 eV per atom on average, and a compound carries its elements' errors in proportion.", "The states at the Fermi level are averaged over about 0.1 eV.", "A label such as Ba1 counts that element's sites, in the structure's order.", "The formation energy is relative to bcc Ba and fcc Cu."], "caution": "Some of these results are doubtful; see the notes after them.", "values": {"formation_energy_eV_per_atom": 0.05, "energy_above_hull_meV_per_atom": 69, "cohesive_energy_eV_per_atom": 2.45, "band_gap_eV": 0.0, "states_at_fermi_level_per_eV_per_atom": 0.71, "unenhanced_sommerfeld_coefficient_mJ_per_K2_per_mol_of_atoms": 1.68, "density_g_per_cm3": 4.26, "volume_Å3_per_atom": 46.31, "magnetic_order": "ferromagnetic", "kind_of_order_is_decided_in_this_method": false, "net_moment_μB_per_formula_unit": 0.07, "dimensions_of_bonding": 3, "is_polar": false, "nearest_neighbours_Å": {"Ba–Cu": 3.42, "Ba–Ba": 3.69}, "neighbours": {"Ba1": "12 Ba (4 at 4.08 and 8 at 4.71 Å) [distorted cuboctahedron]", "Ba2": "4 Cu at 3.42 Å and 9 Ba (1 at 3.69, 4 at 4.08 and 4 at 4.71 Å)", "Cu": "8 Ba at 3.42 Å [cube]"}, "energy_above_that_mixture_meV_per_atom": 69}, "structure": {"cell": {"a": 4.077, "c": 11.147}, "sites": [["Ba", "1a", 0, 0, 0], ["Ba", "2h", 0.5, 0.5, 0.3343], ["Cu", "1b", 0, 0, 0.5]], "relaxed_in": "r²SCAN", "before_relaxation": {"source": "a calculated one from the Alexandria database", "space_group": "P4/mmm", "cell": {"a": 4.106, "c": 10.903}, "sites": [["Ba", "1a", 0, 0, 0], ["Ba", "2h", 0.5, 0.5, 0.3281], ["Cu", "1b", 0, 0, 0.5]]}}, "notes_on_the_results": {"notes": ["A rougher run with slight opposed spins ended close enough in energy to parallel spins that those may not be the lowest, so the kind of order isn't decided.", "Another structure of this formula, one from Alexandria in space group Cmcm, lies 13 meV per atom below the crystal. That structure has a formation energy of 0.037 eV per atom and 48.6 Å³ per atom, and is listed with 8 atoms in its primitive cell. On its own mesh of k-points, that structure's gap is zero in r²SCAN.", "DFT often gives a metal weak moments that the real one lacks, so this one's may not be real."]}, "run_times": {"relaxation_and_ground_state": ["The learned potential PET-MAD, first guess at the structure, which DFT may not use (4 atoms): 19 s on 4 vCPUs (AMD EPYC).", "r²SCAN single point, 9 runs: from 7 s (4 atoms, 196 k-points, light settings) to 60 s (8 atoms, 100 k-points, spin-polarised, light settings) on 4 vCPUs (Intel Xeon), summing to 4.1 min.", "r²SCAN relaxation (4 atoms, 200 k-points, spin-polarised, 6 steps): 37 s on 4 vCPUs (Intel Xeon).", "r²SCAN relaxation, 2 runs (4 atoms, 1,152 k-points, 4 steps): 10 s and 48 s (spin-polarised) on 16 vCPUs (Intel Xeon).", "r²SCAN single point with band energies (4 atoms, 1,152 k-points, bands at 115 k-points, spin-polarised): 43 s on 16 vCPUs (Intel Xeon).", "Together these used 47 vCPU-minutes."]}}